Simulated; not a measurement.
{"formula": "Li2NiSn(PO4)2", "space_group": "P2_1/m", "property": "relaxed structure and formation energy", "method": {"name": "r²SCAN+U (U = 2.4 eV on Ni)", "program": "dft", "known_error": "On oxides and halides with a U in our tests, it missed measured formation enthalpies by 0.03 eV per atom and volumes by 1% on average. Its competing phases and elements may have used any of our builds. Put on one zero, their energies agreed within 0.13 meV per atom in nine of ten, but about one magnetic run in fifty ended in another state."}, "notes": ["A learned potential took the relaxation's first steps, and DFT finished it. No distortion of lower symmetry was looked for, except any that an order of spins or orbitals brings, so the crystal may be unstable against one.", "The values with spin–orbit coupling rest on a further run, with no atom moved and the spins started along c. All the others leave it out.", "The hull is built from a list of measured and predicted phases of these elements, in the same method. Most of those were relaxed by a learned potential and then loosely by DFT, which in a few left the potential's cell as it was.", "The energies of the metals with a U, and of O₂, F₂ and Cl₂, each have a shift that is fitted to measured formation enthalpies.", "A label such as Li1 counts that element's sites, in the structure's order.", "In our tests on oxides of divalent Mn or Ni, the gap in r²SCAN with a U was mostly too narrow, by up to 1.8 eV.", "r²SCAN+U can choose the wrong magnetic order, or give one to a crystal that really has none."], "values": {"formation_energy_eV_per_atom": -2.197, "energy_above_hull_meV_per_atom": 86, "band_gap_eV": 2.94, "gap_is_direct": false, "least_direct_gap_eV": 3.0, "density_g_per_cm3": 3.8, "volume_Å3_per_atom": 11.91, "magnetic_order": "antiferromagnetic", "kind_of_order_is_decided_in_this_method": true, "net_moment_μB_per_formula_unit": 0.0, "formation_energy_with_spin_orbit_eV_per_atom": -2.195, "band_gap_with_spin_orbit_eV": 2.93, "dimensions_of_bonding": 3, "is_polar": false, "nearest_neighbours_Å": {"P–O": 1.52, "Li–O": 1.89, "Ni–O": 2.05, "Sn–O": 2.31}, "neighbours": {"Li1": "4 O (2 at 1.89 and 2 at 2.45 Å, the nearest two 180° apart) [LiO₄, flat, with angles of 69, 111 and 180°]", "Li2": "6 O (2 at 2.01, 2 at 2.22 and 2 at 2.25 Å) [LiO₆ octahedron, uneven bonds, angles 71 to 109°]", "Ni": "6 O at 2.05 to 2.13 Å [NiO₆ octahedron, angles 71 to 118°]", "Sn": "5 O (2 at 2.31, 1 at 2.38 and 2 at 2.41 Å)", "P1 and P2": "4 O at 1.52 to 1.57 Å", "O1": "1 P at 1.53 Å, 2 Li at 2.25 Å and 1 Sn at 2.38 Å", "O2": "1 P at 1.52 Å and 1 Ni at 2.07 Å (P–O–Ni 136°)", "O3": "1 P at 1.53 Å and 2 Li at 1.89 Å", "O4": "1 P at 1.54 Å, 1 Ni at 2.05 Å and 2 Li at 2.22 Å", "O5": "1 P at 1.57 Å, 1 Ni at 2.10 Å, 1 Sn at 2.31 Å and 1 Li at 2.45 Å", "O6": "1 P at 1.57 Å, 1 Li at 2.01 Å, 1 Ni at 2.13 Å and 1 Sn at 2.41 Å"}, "shortest_distances_of_other_pairs_Å": {"Li–P": 2.64, "Li–Li": 3.07, "Li–Ni": 3.44, "Li–Sn": 3.46, "Ni–Sn": 3.83}, "lowest_mixture_of_other_formulas": [{"formula": "LiNiPO4", "space_group": "Cmcm", "share_of_atoms": 0.5, "formation_energy_eV_per_atom": -2.263, "structure_is_from": "the Materials Project"}, {"formula": "Sn3(PO4)2", "space_group": "P2_1/c", "share_of_atoms": 0.309, "formation_energy_eV_per_atom": -2.084, "structure_is_from": "the Materials Project"}, {"formula": "Li3PO4", "space_group": "Pmn2_1", "share_of_atoms": 0.191, "formation_energy_eV_per_atom": -2.662, "structure_is_from": "the Materials Project"}], "energy_above_that_mixture_meV_per_atom": 86}, "structure": {"cell": {"a": 4.757, "b": 6.139, "c": 11.427, "beta": 91.71}, "sites": [["Li", "2a", 0, 0, 0], ["Li", "2d", 0.5, 0, 0.5], ["Ni", "2e", 0.0784, 0.25, 0.6988], ["Sn", "2e", 0.4679, 0.25, 0.229], ["P", "2e", 0.6741, 0.25, 0.8596], ["P", "2e", 0.908, 0.25, 0.4248], ["O", "2e", 0.2267, 0.25, 0.4081], ["O", "2e", 0.3567, 0.25, 0.8414], ["O", "2e", 0.769, 0.25, -0.0113], ["O", "2e", 0.8174, 0.25, 0.5528], ["O", "4f", 0.1817, 0.5512, 0.2005], ["O", "4f", 0.2413, 0.548, 0.6333]], "relaxed_in": "r²SCAN+U (U = 2.4 eV on Ni)", "before_relaxation": {"source": "a calculated one from the Alexandria database", "space_group": "P2_1/m", "cell": {"a": 4.841, "b": 6.277, "c": 11.21, "beta": 91.5}, "sites": [["Li", "2a", 0, 0, 0], ["Li", "2d", 0.5, 0, 0.5], ["Ni", "2e", 0.0675, 0.25, 0.7053], ["Sn", "2e", 0.4722, 0.25, 0.2248], ["P", "2e", 0.6644, 0.25, 0.873], ["P", "2e", 0.913, 0.25, 0.425], ["O", "2e", 0.2304, 0.25, 0.4134], ["O", "2e", 0.3507, 0.25, 0.8515], ["O", "2e", 0.7532, 0.25, 0.0067], ["O", "2e", 0.8111, 0.25, 0.5553], ["O", "4f", 0.1862, 0.554, 0.1859], ["O", "4f", 0.2278, 0.55, 0.6372]]}}, "notes_on_the_results": {"notes": ["Through its 4 O, Li1 shares edges with 2 P, and corners with 2 Li (Li–O–Li 109°), 2 Ni and 2 Sn. Through its 6 O, Li2 shares edges with 2 Li, 2 Sn and 2 P, and corners with 4 Ni and 2 P. Through its 6 O, Ni shares an edge with 1 P, and corners with 6 Li, 4 Sn and 4 P. Through its 5 O, Sn shares edges with 2 Li and 1 P, and corners with 2 Li, 4 Ni and 3 P. Through its 4 O, P1 shares edges with 2 Li and 1 Ni, and corners with 1 Ni and 2 Sn. Through its 4 O, P2 shares edges with 2 Li and 1 Sn, and corners with 2 Li, 3 Ni and 1 Sn.", "The formation energy is relative to bcc Li, Ni's fitted energy, grey Sn, black P (measured enthalpies usually start from red P or else from white P, which lies higher) and O₂'s fitted energy.", "No other structure of this formula was found to lie lower.", "Occupations of the d shells' natural orbitals, out of 1 for each spin, with U = 2.4 eV on Ni: Ni, majority 1.00 × 4, 0.99 and minority 1.00 × 3, 0.12 × 2.", "The band gap is indirect, from the zone-boundary point k = (0.5, 0.5, 0) to the zone-boundary point k = (0, 0.5, 0.5). The least direct gap lies at the zone-boundary point k = (0.5, 0.5, −0.5). Here k is in the reciprocal axes of the conventional cell."]}, "run_times": {"relaxation_and_ground_state": ["The learned potential PET-OMat, first guess at the structure, which DFT may not use (28 atoms): 12 s on 4 vCPUs (AMD EPYC).", "r²SCAN+U single point, 11 runs (spin-polarised): from 5 s (56 atoms, 8 k-points, light settings) to 48 s (28 atoms, 120 k-points) on 16 vCPUs, summing to 3.1 min.", "r²SCAN+U single point, 5 runs (28 atoms, light settings): from 17 s (16 k-points) to 33 s (24 k-points, spin-polarised) on 4 vCPUs (Intel Xeon), summing to 2.1 min.", "r²SCAN+U relaxation (28 atoms, 30 k-points, spin-polarised, 10 steps): 65 s on 16 vCPUs (Intel Xeon).", "r²SCAN+U single point with band energies, 3 runs (28 atoms, spin-polarised): from 15 s (16 k-points, bands at 12 k-points) to 70 s (120 k-points, bands at 73 k-points) on 16 vCPUs (Intel Xeon), summing to 2.5 min.", "r²SCAN+U+SOC single point with band energies (28 atoms, 16 k-points, bands at 12 k-points): 55 s on 16 vCPUs (Intel Xeon).", "Together these used 2.2 vCPU-hours."]}}